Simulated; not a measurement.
{"material": "amorphous SiO₂/largely crystalline HfO₂ with an oxide layer of 50% Ga and 50% Li", "family": "dipole layers between amorphous silica and largely crystalline hafnia", "design": {"dopant": "Li", "codopant": "Ga", "share": 50}, "added_cations_1e14_per_cm2": {"Ga": 3.63, "Li": 3.63}, "method": "Learned potentials made this structure. NEP89 quenched the two films, and PET-MAD relaxed them, and then, with every mass set to 25 u, melted the middle of the stack at 5000 K, held it at 3200 K for 4.5 ps, cooled it to 1400 K in 9 ps and then to 100 K, and relaxed it. r²SCAN at 500 eV (PAW, Γ point, dipole correction) then relaxed it for up to 12 steps, towards 0.12 eV/Å. Atoms tagged 0 stayed where the potentials put them, and those tagged 2 moved as one body. The undoped stacks' and crystalline oxides' values were calculated beforehand in the DFT code, with the same PAW files. A threshold shift is the vacuum step of a blank, which is the same stack with a layer of HfO₂, less this stack's.", "check_against_measurements": "This method missed its check: for six elements, differences between mean shifts were 0.32 V off, where 0.25 was allowed and predicting no change gives 0.44. That supports a large change's direction, and not its size. The other quantities are unchecked. No measured shift was compared for Ga. No measured shift was compared for Li.", "limits": "There is no silicon channel, gate metal or fixed charge, and the layer was put at the interface by hand. The potentials have no explicit long-range electrostatics. PET-MAD's energies favour large dipoles more than r²SCAN's do, so it probably exaggerates differences between layers. The slab's free faces can set its gap. The melt's height is fixed by an assumed volume for each oxide, which the added thickness mostly repeats.", "note": "This is one small glass. Its step scatters from glass to glass by 0.6 to 1.2 V, depending on the layer, so only the mean of many is a prediction. A state's shares are as the DFT code divides it among the atoms, and another division would give other shares.", "zero_of_the_shifts": "The blank only adds HfO₂ to HfO₂, which should shift nothing, yet its vacuum step lies 0.26 ± 0.05 V from that of the stack with no layer, for an unknown cause. So the zero of these shifts is unsure by about that much, and those from the blank were mostly more negative than the measured ones.", "threshold_shift_of_all_cells_V": {"mean": -0.603, "standard_error": 0.082, "cells": 127, "mean_from_the_stack_with_no_layer": -0.336}, "r2SCAN": {"vacuum_step_hafnia_less_silica_eV": 0.09, "slab_gap_eV": 4.144, "highest_filled_state_shares": {"O": 0.94, "Si": 0.0, "Hf": 0.02, "Ga": 0.02, "Li": 0.01}, "lowest_empty_state_shares": {"O": 0.7, "Si": 0.23, "Hf": 0.01, "Ga": 0.03, "Li": 0.03}, "threshold_shift_V": -1.472, "largest_force_left_eV_per_angstrom": 0.103, "dopants": {"Ga": {"effective_coordination_number": 4.01, "oxygen_bond_angstrom": 1.865, "share_of_its_oxygens_on_Si": 0.23, "share_of_its_oxygens_on_Hf": 0.77}, "Li": {"effective_coordination_number": 2.52, "oxygen_bond_angstrom": 1.98, "share_of_its_oxygens_on_Si": 0.67, "share_of_its_oxygens_on_Hf": 0.44}}, "Si_O_Si_bridges": 46, "oxygens_on_one_Si": 5, "O_O_bonds": 0}, "structure_from_the_learned_potentials": {"cell_angstrom": [10.5, 10.5, 28.0], "elements": "O O O O O O O O Si O Si O O O Si O Si O O Si O Si O O Si Si Si O O O Si O O O Si O Si O O O Si O O O O O O O O Si Si Si Si O Si O O O O Si O O Si O Si O Si O O O Si Si Hf O O Hf Hf O O O O Hf O O O O O Hf O Hf O O O O Hf O O Hf O Hf O Hf O O O O O O Hf O O O O Hf Hf Hf O Hf O O Hf O O O Hf O Hf O O O Hf Hf O O Hf O Hf O O O Hf O Hf O O O Ga Li O O O Ga Li Li O Li Ga O Ga O", "tags": "0010101011011011001010000001111001010101011010001010001011110011101010112121222212122121111211212112121222112222121121221121221221221121111212111111111111111111", "positions_angstrom": [[5.346, 7.885, 5.564], [6.791, 5.822, 5.964], [10.236, 8.53, 10.929], [0.037, 2.566, 6.78], [6.334, 6.237, 11.973], [3.437, 4.273, 8.199], [8.452, 4.752, 12.09], [1.665, 0.792, 5.812], [3.576, 8.656, 11.295], [7.179, 2.254, 10.177], [1.586, 2.216, 6.574], [7.138, 5.013, 9.804], [5.806, 0.399, 10.187], [2.336, 8.826, 7.31], [7.316, 0.696, 9.633], [2.164, 1.763, 12.558], [7.77, 0.373, 6.412], [4.191, 5.452, 5.94], [5.839, 3.711, 11.62], [1.474, 7.513, 7.786], [4.798, 1.644, 12.171], [8.383, 5.905, 6.234], [7.542, 0.557, 8.008], [5.347, 9.317, 7.76], [9.937, 8.491, 6.024], [5.214, 8.133, 8.875], [2.143, 9.734, 5.949], [2.026, 3.255, 10.3], [4.973, 8.398, 12.118], [3.875, 8.278, 9.742], [9.033, 9.384, 11.617], [5.153, 6.782, 7.959], [8.458, 3.424, 8.099], [2.818, 4.284, 12.789], [2.932, 2.97, 9.014], [3.175, 10.188, 11.473], [5.375, 6.476, 6.362], [7.744, 8.466, 12.13], [8.534, 5.994, 7.859], [2.282, 7.787, 11.726], [9.028, 3.075, 6.601], [9.682, 2.522, 17.096], [9.816, 4.726, 9.894], [8.937, 9.77, 6.113], [0.305, 6.153, 11.736], [9.098, 7.178, 5.487], [3.725, 9.862, 5.508], [1.899, 6.135, 7.007], [8.482, 10.4, 10.47], [8.52, 4.809, 8.969], [6.384, 7.796, 11.551], [2.922, 4.879, 6.768], [5.168, 9.394, 6.132], [10.449, 7.977, 7.478], [10.389, 9.748, 14.423], [0.84, 8.941, 5.245], [6.438, 7.982, 9.922], [0.314, 3.584, 12.17], [9.615, 10.009, 12.984], [1.924, 3.271, 11.972], [6.382, 10.398, 5.698], [2.355, 1.893, 7.96], [0.918, 7.418, 10.918], [4.455, 2.622, 9.625], [5.58, 2.079, 10.773], [8.192, 1.866, 5.904], [3.473, 0.814, 12.587], [2.261, 3.598, 5.976], [1.404, 7.16, 9.375], [8.988, 4.465, 5.749], [9.968, 4.784, 11.515], [6.965, 4.838, 11.446], [3.816, 2.477, 22.33], [9.868, 8.372, 15.128], [2.527, 4.23, 22.7], [5.537, 7.611, 17.185], [1.15, 4.229, 21.23], [0.028, 9.479, 20.934], [7.808, 5.972, 20.74], [7.803, 9.474, 20.739], [4.334, 2.468, 17.154], [3.813, 9.477, 22.331], [1.43, 6.118, 17.061], [5.281, 5.978, 20.932], [4.967, 7.727, 22.751], [3.955, 0.624, 18.859], [2.554, 9.477, 20.748], [8.027, 6.003, 18.62], [0.461, 3.882, 15.314], [0.118, 4.487, 17.24], [6.642, 4.241, 19.033], [7.772, 7.726, 22.692], [5.914, 8.159, 15.174], [3.88, 4.265, 18.752], [1.15, 7.73, 21.232], [9.178, 7.71, 18.854], [2.522, 0.727, 22.702], [2.761, 9.468, 18.64], [9.391, 6.077, 16.957], [3.818, 5.977, 22.328], [6.51, 9.481, 17.373], [6.402, 4.229, 21.225], [10.13, 0.65, 15.31], [10.213, 7.73, 22.755], [4.969, 4.228, 22.753], [2.524, 7.73, 22.704], [9.155, 0.815, 18.957], [1.399, 7.775, 19.056], [9.061, 9.477, 22.323], [2.558, 5.981, 20.747], [0.031, 2.479, 20.934], [5.277, 9.479, 20.935], [1.404, 4.04, 18.795], [9.063, 2.478, 22.324], [0.086, 0.67, 17.488], [5.505, 0.825, 17.461], [4.964, 0.728, 22.755], [2.845, 2.399, 18.534], [7.771, 0.73, 22.688], [10.211, 0.728, 22.752], [0.021, 7.79, 17.282], [6.644, 7.643, 19.068], [7.774, 4.23, 22.701], [3.954, 7.851, 18.558], [6.394, 0.729, 21.223], [7.805, 2.486, 20.74], [8.008, 9.491, 18.703], [0.034, 5.98, 20.939], [10.216, 4.227, 22.754], [9.209, 4.319, 18.812], [1.148, 0.729, 21.23], [9.063, 5.976, 22.326], [6.898, 2.538, 17.079], [5.51, 3.894, 15.166], [6.397, 7.729, 21.222], [4.026, 9.876, 16.534], [5.37, 4.286, 17.234], [3.802, 0.215, 14.071], [1.445, 9.445, 17.058], [2.556, 2.475, 20.748], [2.841, 6.028, 18.508], [5.278, 2.479, 20.934], [8.145, 2.58, 18.672], [1.917, 1.53, 16.744], [4.211, 5.984, 16.934], [9.41, 9.542, 17.279], [5.204, 9.792, 14.927], [4.636, 4.021, 13.352], [6.735, 5.995, 17.051], [8.248, 2.706, 14.236], [1.388, 0.73, 19.115], [6.715, 2.536, 15.112], [1.734, 4.756, 14.256], [7.94, 7.959, 14.864], [6.681, 0.842, 19.118], [5.286, 4.42, 9.135], [2.463, 0.054, 15.635], [1.494, 9.759, 14.293], [9.788, 2.494, 15.081], [6.127, 0.788, 15.392]]}, "structure_after_r2SCAN": {"cell_angstrom": [10.5, 10.5, 28.0], "elements": "O O O O O O O O Si O Si O O O Si O Si O O Si O Si O O Si Si Si O O O Si O O O Si O Si O O O Si O O O O O O O O Si Si Si Si O Si O O O O Si O O Si O Si O Si O O O Si Si Hf O O Hf Hf O O O O Hf O O O O O Hf O Hf O O O O Hf O O Hf O Hf O Hf O O O O O O Hf O O O O Hf Hf Hf O Hf O O Hf O O O Hf O Hf O O O Hf Hf O O Hf O Hf O O O Hf O Hf O O O Ga Li O O O Ga Li Li O Li Ga O Ga O", "tags": "0010101011011011001010000001111001010101011010001010001011110011101010112121222212122121111211212112121222112222121121221121221221221121111212111111111111111111", "positions_angstrom": [[5.346, 7.885, 5.564], [6.791, 5.822, 5.964], [10.129, 8.442, 10.86], [0.037, 2.566, 6.78], [6.223, 6.25, 11.922], [3.437, 4.273, 8.199], [8.409, 4.862, 12.067], [1.665, 0.792, 5.812], [3.51, 8.716, 11.205], [7.177, 2.235, 10.185], [1.586, 2.216, 6.574], [7.129, 5.021, 9.784], [5.753, 0.415, 10.138], [2.336, 8.826, 7.31], [7.267, 0.69, 9.608], [2.098, 1.795, 12.437], [7.77, 0.373, 6.412], [4.191, 5.452, 5.94], [5.799, 3.735, 11.549], [1.474, 7.513, 7.786], [4.744, 1.677, 12.107], [8.383, 5.905, 6.234], [7.542, 0.557, 8.008], [5.347, 9.317, 7.76], [9.937, 8.491, 6.024], [5.214, 8.133, 8.875], [2.143, 9.734, 5.949], [1.985, 3.3, 10.249], [4.897, 8.468, 12.051], [3.845, 8.234, 9.692], [8.945, 9.341, 11.514], [5.153, 6.782, 7.959], [8.458, 3.424, 8.099], [2.696, 4.357, 12.701], [2.932, 2.97, 9.014], [3.131, 10.267, 11.235], [5.375, 6.476, 6.362], [7.675, 8.452, 12.126], [8.534, 5.994, 7.859], [2.217, 7.88, 11.689], [9.028, 3.075, 6.601], [9.477, 2.626, 16.787], [9.809, 4.773, 9.889], [8.937, 9.77, 6.113], [0.324, 6.142, 11.754], [9.098, 7.178, 5.487], [3.725, 9.862, 5.508], [1.899, 6.135, 7.007], [8.406, 10.307, 10.346], [8.52, 4.809, 8.969], [6.304, 7.816, 11.545], [2.922, 4.879, 6.768], [5.168, 9.394, 6.132], [10.449, 7.977, 7.478], [10.241, 9.833, 14.206], [0.84, 8.941, 5.245], [6.425, 7.997, 9.92], [0.214, 3.553, 12.097], [9.512, 10.132, 12.77], [1.832, 3.306, 11.909], [6.382, 10.398, 5.698], [2.355, 1.893, 7.96], [0.878, 7.412, 10.9], [4.446, 2.628, 9.597], [5.566, 2.09, 10.74], [8.192, 1.866, 5.904], [3.394, 0.844, 12.413], [2.261, 3.598, 5.976], [1.387, 7.14, 9.367], [8.988, 4.465, 5.749], [9.927, 4.819, 11.512], [6.922, 4.871, 11.426], [3.579, 2.586, 22.008], [9.698, 8.452, 14.869], [2.29, 4.339, 22.378], [5.321, 7.706, 16.902], [0.913, 4.338, 20.909], [-0.209, 9.589, 20.612], [7.571, 6.082, 20.418], [7.565, 9.583, 20.417], [4.139, 2.574, 16.846], [3.575, 9.586, 22.009], [1.228, 6.213, 16.724], [5.044, 6.087, 20.611], [4.729, 7.836, 22.43], [3.747, 0.733, 18.551], [2.317, 9.587, 20.426], [7.812, 6.111, 18.307], [0.253, 4.001, 15.019], [-0.105, 4.605, 16.934], [6.425, 4.341, 18.711], [7.535, 7.835, 22.37], [5.778, 8.194, 14.893], [3.672, 4.374, 18.441], [0.912, 7.839, 20.91], [8.957, 7.813, 18.556], [2.284, 0.837, 22.38], [2.568, 9.567, 18.354], [9.177, 6.197, 16.642], [3.581, 6.086, 22.006], [6.326, 9.585, 17.05], [6.164, 4.338, 20.904], [9.963, 0.744, 15.047], [9.976, 7.839, 22.434], [4.731, 4.337, 22.431], [2.287, 7.839, 22.382], [8.948, 0.929, 18.657], [1.178, 7.872, 18.737], [8.824, 9.586, 22.001], [2.321, 6.09, 20.425], [-0.207, 2.589, 20.612], [5.04, 9.589, 20.614], [1.192, 4.152, 18.468], [8.826, 2.588, 22.002], [-0.116, 0.78, 17.203], [5.299, 0.929, 17.159], [4.727, 0.838, 22.433], [2.644, 2.504, 18.222], [7.534, 0.839, 22.366], [9.974, 0.838, 22.43], [-0.178, 7.885, 17.008], [6.419, 7.75, 18.746], [7.537, 4.34, 22.379], [3.735, 7.938, 18.268], [6.157, 0.838, 20.901], [7.568, 2.596, 20.418], [7.804, 9.604, 18.391], [-0.204, 6.09, 20.617], [9.978, 4.336, 22.432], [8.994, 4.43, 18.492], [0.91, 0.838, 20.908], [8.825, 6.086, 22.004], [6.703, 2.627, 16.768], [5.378, 4.003, 14.88], [6.16, 7.838, 20.9], [3.866, 9.926, 16.273], [5.171, 4.394, 16.934], [3.652, 0.146, 13.84], [1.26, 9.546, 16.766], [2.319, 2.584, 20.427], [2.624, 6.122, 18.192], [5.041, 2.589, 20.613], [7.937, 2.684, 18.367], [1.74, 1.62, 16.438], [3.996, 6.084, 16.618], [9.229, 9.646, 16.995], [5.09, 9.829, 14.691], [4.504, 4.152, 13.206], [6.527, 6.1, 16.738], [8.075, 2.749, 13.928], [1.182, 0.838, 18.805], [6.546, 2.612, 14.823], [1.659, 4.932, 14.183], [7.8, 7.937, 14.641], [6.469, 0.951, 18.8], [5.257, 4.451, 9.179], [2.296, 0.108, 15.388], [1.335, 9.813, 14.051], [9.612, 2.585, 14.792], [5.939, 0.879, 15.088]]}, "run_times": ["melt and quench of 2 cells with the learned potential PET-MAD, 64 runs (160 atoms): 3,092 to 6,317 s each on 4 vCPUs (AMD EPYC, Intel Xeon).", "r²SCAN relaxation, 128 runs (160 atoms): 94 to 675 s each on 16 vCPUs (AMD EPYC, Intel Xeon).", "HSE06 single point, 4 runs (160 atoms): 408 to 799 s each on 16 vCPUs (AMD EPYC, Intel Xeon)."]}